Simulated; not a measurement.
{"material": "amorphous SiO₂/largely crystalline HfO₂ with an oxide layer of 75% Ti and 25% Dy", "family": "dipole layers between amorphous silica and largely crystalline hafnia", "design": {"dopant": "Dy", "codopant": "Ti", "share": 75}, "added_cations_1e14_per_cm2": {"Dy": 1.81, "Ti": 5.44}, "method": "Learned potentials made this structure. NEP89 quenched the two films, and PET-MAD relaxed them, and then, with every mass set to 25 u, melted the middle of the stack at 5000 K, held it at 3200 K for 4.5 ps, cooled it to 1400 K in 9 ps and then to 100 K, and relaxed it. r²SCAN in our DFT code at 500 eV (PAW, Γ point, dipole correction) then relaxed it for up to 12 steps, towards 0.12 eV/Å. Atoms tagged 0 stayed where the potentials put them, and those tagged 2 moved as one body. The undoped stacks' and crystalline oxides' values were calculated beforehand in our DFT code, with the same PAW files. A threshold shift is the vacuum step of a blank, which is the same stack with a layer of HfO₂, less this stack's. The learned potential is poor for open 4f shells, so it melted Y in place of Dy, and only the DFT relaxation tells the two apart. There Dy is trivalent, with its 4f electrons held in the core, so their levels are left out of the gap.", "check_against_measurements": "This method missed its check: for six elements, differences between mean shifts were 0.32 V off, where 0.25 was allowed and predicting no change gives 0.44. That supports a large change's direction, and not its size. The other quantities are unchecked. Measured with Dy alone, in other stacks: about −0.25 V from a 1 nm cap, of which an unknown share reached the interface (Van Elshocht et al., Journal of Vacuum Science and Technology B 27, 209, 2009). Measured with Ti alone, in other stacks: about +0.25 V for 1 nm of its oxide (Maeng et al., Applied Physics Letters 96, 082905, 2010).", "limits": "There is no silicon channel, gate metal or fixed charge, and the layer was put at the interface by hand. The potentials have no explicit long-range electrostatics. PET-MAD's energies favour large dipoles more than r²SCAN's do, so it probably exaggerates differences between layers. The slab's free faces can set its gap. The melt's height is fixed by an assumed volume for each oxide, which the added thickness mostly repeats.", "note": "This is one small glass. Its step scatters from glass to glass by 0.6 to 1.2 V, depending on the layer, so only the mean of many is a prediction. A state's shares are as our DFT code divides it among the atoms, and another division would give other shares.", "caution": "Some of these results are doubtful; see the notes after them.", "zero_of_the_shifts": "The blank only adds HfO₂ to HfO₂, which should shift nothing, yet its vacuum step lies 0.26 ± 0.05 V from that of the stack with no layer, for an unknown cause. So the zero of these shifts is unsure by about that much, and those from the blank were mostly more negative than the measured ones. This layer's mean shift is negative from the blank and positive from the stack with no layer, so the calculation doesn't show which way it moves a threshold.", "threshold_shift_of_all_cells_V": {"mean": -0.011, "standard_error": 0.064, "cells": 127, "mean_from_the_stack_with_no_layer": 0.257}, "r2SCAN": {"vacuum_step_hafnia_less_silica_eV": -1.704, "slab_gap_eV": 2.707, "highest_filled_state_shares": {"Si": 0.03, "O": 0.96, "Hf": 0.0, "Ti": 0.0, "Dy": 0.01}, "lowest_empty_state_shares": {"Si": 0.0, "O": 0.19, "Hf": 0.02, "Ti": 0.78, "Dy": 0.01}, "threshold_shift_V": 0.176, "largest_force_left_eV_per_angstrom": 0.066, "dopants": {"Dy": {"effective_coordination_number": 5.61, "oxygen_bond_angstrom": 2.294, "share_of_its_oxygens_on_Si": 0.67, "share_of_its_oxygens_on_Hf": 0.42}, "Ti": {"effective_coordination_number": 4.68, "oxygen_bond_angstrom": 1.897, "share_of_its_oxygens_on_Si": 0.27, "share_of_its_oxygens_on_Hf": 0.55}}, "Si_O_Si_bridges": 42, "oxygens_on_one_Si": 12, "O_O_bonds": 0}, "structure_from_the_learned_potentials": {"cell_angstrom": [10.5, 10.5, 29.0], "elements": "Si O O O O O O O O O Si O Si O O Si Si Si O O O O Si O O O O O Si O O Si O O O Si Si O O O O O O O O Si O Si O O Si Si Si O Si Si Si Si O O Si O O Si O O O Si O O Si O O O Hf Hf Hf O O Hf Hf O O O O Hf O O O Hf O O Hf O O O Hf O O Hf Hf Hf O Hf O O O O Hf O Hf O O O Hf Hf O O O O Hf O Hf O Hf O O O O Hf O O O O O O O Hf O O O O Hf Hf O O O Ti O Dy O O O Ti O O O Ti O Ti Ti Dy O O O Ti O", "tags": "10111111100010110000100100100100111111000100100010111111100011001100011121121111111122221112121212122121122122222111212221212212122211211121122211111111111111111111111", "positions_angstrom": [[5.557, 5.421, 12.748], [1.604, 3.578, 8.783], [8.692, 1.767, 9.829], [0.389, 2.904, 10.99], [7.133, 5.322, 13.229], [5.356, 9.812, 10.982], [6.839, 1.41, 11.765], [5.388, 5.379, 11.115], [8.355, 3.517, 11.882], [5.848, 6.997, 9.146], [1.526, 3.075, 7.25], [8.261, 9.441, 5.518], [8.32, 1.968, 11.398], [1.726, 1.472, 7.184], [9.766, 4.84, 13.929], [9.183, 8.279, 10.456], [8.939, 3.014, 6.165], [4.393, 4.19, 7.192], [9.164, 0.213, 7.642], [5.529, 4.785, 6.133], [3.911, 1.38, 10.492], [5.599, 0.946, 6.347], [9.341, 0.075, 6.024], [8.42, 9.629, 9.917], [7.541, 5.536, 7.703], [2.897, 3.779, 6.586], [4.867, 0.599, 13.341], [0.413, 10.182, 5.762], [8.28, 0.438, 8.962], [8.884, 8.063, 12.022], [4.138, 5.215, 8.424], [7.196, 8.347, 6.151], [0.867, 5.551, 10.399], [9.78, 9.792, 13.685], [0.684, 0.434, 10.165], [0.506, 1.349, 11.51], [1.327, 9.54, 9.634], [4.897, 4.084, 13.414], [1.435, 9.415, 8.002], [3.192, 10.084, 6.114], [8.231, 4.339, 5.461], [9.512, 1.168, 12.143], [5.116, 2.912, 7.887], [6.744, 0.899, 8.677], [8.507, 6.952, 9.787], [7.1, 5.345, 6.143], [7.702, 2.66, 7.188], [7.386, 6.855, 8.647], [2.828, 9.447, 10.222], [7.171, 6.848, 5.463], [1.282, 3.973, 10.271], [4.696, 6.03, 9.754], [6.019, 0.082, 12.261], [8.031, 3.265, 14.614], [4.168, 10.379, 9.968], [8.387, 4.263, 13.306], [8.47, 8.901, 13.35], [1.708, 10.411, 6.746], [7.702, 8.119, 7.68], [9.097, 1.572, 5.373], [4.545, 7.26, 15.043], [5.128, 6.045, 16.03], [4.488, 10.1, 8.343], [6.295, 1.896, 7.485], [0.28, 8.387, 10.139], [1.706, 1.269, 12.533], [5.653, 8.899, 6.168], [4.717, 10.113, 6.734], [10.487, 3.394, 6.676], [2.66, 4.231, 11.226], [2.233, 5.9, 11.248], [3.35, 6.697, 10.396], [4.736, 5.833, 23.627], [1.26, 5.842, 19.99], [5.22, 6.023, 18.111], [6.175, 9.336, 22.1], [4.104, 0.284, 15.3], [0.232, 7.499, 14.735], [8.962, 3.753, 17.726], [7.812, 0.613, 19.518], [2.575, 7.572, 19.5], [6.464, 2.359, 19.843], [6.124, 4.079, 17.859], [6.44, 5.825, 19.872], [2.294, 5.835, 23.576], [0.924, 2.335, 22.095], [9.987, 9.334, 23.627], [5.06, 0.586, 21.809], [3.938, 7.651, 17.981], [5.131, 2.16, 18.019], [8.94, 9.285, 19.62], [10.309, 7.585, 21.812], [5.164, 9.296, 18.32], [5.061, 7.584, 21.814], [1.109, 7.61, 18.134], [10.31, 4.085, 21.811], [10.449, 9.486, 18.25], [2.294, 2.335, 23.568], [9.122, 7.496, 17.674], [8.84, 4.083, 23.204], [6.178, 2.334, 22.105], [7.699, 4.039, 19.41], [9.987, 5.834, 23.627], [7.833, 7.566, 19.478], [3.744, 9.388, 19.758], [5.06, 4.083, 21.813], [2.336, 0.582, 21.613], [8.119, 7.958, 14.634], [0.926, 5.835, 22.101], [2.294, 9.338, 23.574], [3.588, 4.082, 23.201], [7.545, 2.337, 23.583], [7.588, 4.08, 21.62], [6.406, 0.48, 18.079], [2.551, 3.926, 19.458], [0.021, 5.868, 18.338], [7.588, 0.59, 21.62], [1.162, 2.298, 19.977], [7.587, 7.584, 21.619], [4.735, 9.334, 23.624], [3.588, 0.583, 23.198], [3.911, 0.355, 17.555], [6.174, 5.833, 22.103], [3.416, 3.433, 17.469], [3.589, 7.583, 23.202], [7.545, 9.338, 23.574], [6.441, 9.289, 19.985], [2.338, 4.086, 21.614], [1.227, 9.367, 19.952], [8.84, 7.584, 23.203], [9.988, 2.333, 23.624], [10.309, 0.584, 21.809], [8.947, 5.768, 19.598], [5.401, 2.007, 16.016], [4.736, 2.332, 23.627], [3.756, 2.216, 19.631], [7.978, 5.496, 16.0], [2.553, 0.566, 19.499], [7.545, 5.836, 23.576], [10.327, 9.547, 16.302], [9.016, 2.437, 19.818], [2.338, 7.584, 21.618], [0.925, 9.335, 22.099], [8.841, 0.584, 23.203], [5.015, 6.781, 13.515], [10.5, 5.6, 16.271], [2.369, 9.926, 14.92], [10.306, 2.282, 18.424], [0.194, 2.692, 16.166], [6.075, 4.011, 15.408], [1.946, 6.396, 12.721], [4.901, 8.803, 15.505], [7.084, 9.672, 13.043], [1.519, 6.169, 14.492], [1.16, 0.732, 18.072], [6.462, 7.658, 18.006], [3.694, 5.626, 19.389], [2.102, 3.117, 16.096], [2.087, 4.492, 14.99], [9.448, 4.029, 15.811], [0.648, 9.351, 14.789], [3.553, 2.316, 12.424], [2.949, 1.987, 15.023], [2.916, 7.083, 15.123], [1.008, 4.024, 18.17], [9.027, 6.946, 15.834], [9.225, 0.758, 18.065]]}, "structure_after_r2SCAN": {"cell_angstrom": [10.5, 10.5, 29.0], "elements": "Si O O O O O O O O O Si O Si O O Si Si Si O O O O Si O O O O O Si O O Si O O O Si Si O O O O O O O O Si O Si O O Si Si Si O Si Si Si Si O O Si O O Si O O O Si O O Si O O O Hf Hf Hf O O Hf Hf O O O O Hf O O O Hf O O Hf O O O Hf O O Hf Hf Hf O Hf O O O O Hf O Hf O O O Hf Hf O O O O Hf O Hf O Hf O O O O Hf O O O O O O O Hf O O O O Hf Hf O O O Ti O Dy O O O Ti O O O Ti O Ti Ti Dy O O O Ti O", "tags": "10111111100010110000100100100100111111000100100010111111100011001100011121121111111122221112121212122121122122222111212221212212122211211121122211111111111111111111111", "positions_angstrom": [[5.626, 5.312, 12.644], [1.604, 3.578, 8.783], [8.769, 1.764, 9.756], [0.475, 2.897, 11.029], [7.2, 5.231, 13.152], [5.431, 9.756, 10.887], [6.893, 1.393, 11.656], [5.443, 5.288, 11.027], [8.374, 3.566, 11.628], [5.848, 6.997, 9.146], [1.526, 3.075, 7.25], [8.261, 9.441, 5.518], [8.359, 1.98, 11.301], [1.726, 1.472, 7.184], [9.887, 4.807, 13.666], [9.201, 8.253, 10.408], [8.939, 3.014, 6.165], [4.393, 4.19, 7.192], [9.164, 0.213, 7.642], [5.529, 4.785, 6.133], [3.93, 1.333, 10.505], [5.599, 0.946, 6.347], [9.341, 0.075, 6.024], [8.435, 9.625, 9.923], [7.541, 5.536, 7.703], [2.897, 3.779, 6.586], [4.951, 0.518, 13.188], [0.413, 10.182, 5.762], [8.28, 0.438, 8.962], [8.847, 7.936, 11.945], [4.138, 5.215, 8.424], [7.196, 8.347, 6.151], [0.919, 5.544, 10.417], [9.908, 9.673, 13.45], [0.7, 0.428, 10.166], [0.527, 1.33, 11.517], [1.343, 9.536, 9.631], [5.008, 3.951, 13.294], [1.435, 9.415, 8.002], [3.192, 10.084, 6.114], [8.231, 4.339, 5.461], [9.517, 1.226, 12.13], [5.116, 2.912, 7.887], [6.744, 0.899, 8.677], [8.561, 6.922, 9.722], [7.1, 5.345, 6.143], [7.702, 2.66, 7.188], [7.386, 6.855, 8.647], [2.841, 9.42, 10.224], [7.171, 6.848, 5.463], [1.333, 3.967, 10.277], [4.723, 6.006, 9.727], [6.118, 0.039, 12.136], [8.262, 3.101, 14.299], [4.186, 10.342, 9.956], [8.501, 4.236, 13.076], [8.54, 8.834, 13.25], [1.708, 10.411, 6.746], [7.702, 8.119, 7.68], [9.097, 1.572, 5.373], [4.703, 7.028, 14.958], [5.38, 5.759, 15.786], [4.488, 10.1, 8.343], [6.295, 1.896, 7.485], [0.303, 8.381, 10.144], [1.701, 1.176, 12.56], [5.653, 8.899, 6.168], [4.717, 10.113, 6.734], [10.487, 3.394, 6.676], [2.737, 4.22, 11.187], [2.313, 5.883, 11.213], [3.409, 6.707, 10.376], [5.047, 5.495, 23.267], [1.536, 5.486, 19.621], [5.498, 5.66, 17.861], [6.486, 8.998, 21.74], [4.27, 0.051, 15.086], [0.377, 7.33, 14.485], [9.328, 3.532, 17.429], [8.09, 0.277, 19.154], [2.864, 7.249, 19.158], [6.767, 2.028, 19.499], [6.469, 3.757, 17.549], [6.749, 5.49, 19.554], [2.605, 5.497, 23.216], [1.235, 1.998, 21.735], [10.298, 8.997, 23.267], [5.371, 0.248, 21.449], [4.229, 7.273, 17.684], [5.436, 1.86, 17.72], [9.241, 8.977, 19.288], [10.62, 7.248, 21.452], [5.445, 8.95, 17.9], [5.372, 7.246, 21.453], [1.4, 7.275, 17.787], [10.621, 3.748, 21.451], [10.745, 9.148, 17.917], [2.605, 1.998, 23.208], [9.437, 7.247, 17.351], [9.151, 3.746, 22.844], [6.488, 1.997, 21.745], [8.019, 3.73, 19.078], [10.298, 5.497, 23.266], [8.118, 7.267, 19.13], [4.041, 9.062, 19.368], [5.371, 3.746, 21.452], [2.647, 0.245, 21.253], [8.246, 7.876, 14.542], [1.236, 5.498, 21.741], [2.605, 9.001, 23.213], [3.899, 3.745, 22.841], [7.856, 2.0, 23.223], [7.899, 3.743, 21.26], [6.682, 0.156, 17.72], [2.86, 3.631, 19.114], [0.296, 5.535, 17.992], [7.899, 0.253, 21.26], [1.447, 2.015, 19.608], [7.898, 7.247, 21.259], [5.046, 8.996, 23.264], [3.899, 0.246, 22.838], [4.162, 0.094, 17.273], [6.485, 5.496, 21.742], [3.79, 3.293, 17.159], [3.9, 7.246, 22.842], [7.856, 9.001, 23.213], [6.736, 8.959, 19.607], [2.649, 3.749, 21.254], [1.531, 9.044, 19.593], [9.15, 7.247, 22.843], [10.299, 1.996, 23.264], [10.62, 0.247, 21.449], [9.24, 5.475, 19.259], [5.654, 1.739, 15.727], [5.046, 1.995, 23.267], [4.042, 1.917, 19.291], [8.247, 5.238, 15.784], [2.864, 0.246, 19.134], [7.856, 5.498, 23.215], [10.69, 9.389, 15.983], [9.308, 2.112, 19.458], [2.648, 7.247, 21.258], [1.236, 8.997, 21.739], [9.152, 0.247, 22.843], [5.071, 6.676, 13.381], [10.798, 5.342, 15.923], [2.642, 9.618, 14.518], [10.598, 1.946, 18.07], [0.425, 2.448, 15.834], [6.294, 3.75, 15.157], [2.111, 6.407, 12.686], [5.11, 8.552, 15.482], [7.176, 9.66, 12.979], [1.694, 5.982, 14.41], [1.443, 0.429, 17.743], [6.747, 7.294, 17.674], [4.001, 5.322, 19.178], [2.317, 2.987, 15.871], [2.28, 4.208, 14.58], [9.684, 3.78, 15.479], [0.869, 9.173, 14.424], [3.556, 2.249, 12.43], [3.124, 1.739, 14.902], [3.086, 6.811, 15.155], [1.382, 3.722, 17.738], [9.239, 6.722, 15.523], [9.508, 0.443, 17.714]]}, "notes_on_the_results": {"known_limit": "Where our DFT code holds a lanthanide's 4f shell in the core, it uses pslibrary's PAW files with an added f projector. That projector was set by agreement with VASP, so a repeat in VASP isn't wholly independent. "}, "run_times": ["melt and quench of 2 cells with the learned potential PET-MAD, 64 runs (167 atoms): 2,048 to 5,146 s each on 4 vCPUs (AMD EPYC, Intel Xeon).", "r²SCAN relaxation in our DFT code, 127 runs (167 atoms): 100 to 1,174 s each on 16 vCPUs (AMD EPYC, Intel Xeon).", "HSE06 single point in our DFT code, 4 runs (167 atoms): 507 to 1,115 s each on 16 vCPUs (AMD EPYC, Intel Xeon)."]}